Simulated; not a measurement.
{"formula": "Na3CeCr2Se6", "space_group": "C2/m", "property": "orbital make-up of the electronic states", "method": {"name": "r²SCAN, with Löwdin's projections of the states", "program": "our DFT code", "known_error": "In our tests on 61 crystals, our DFT code and VASP agreed within 0.05 eV on a centre and 1 point on a share nine times in ten, but another choice of orbitals often changes a share by 10 to 60% of itself, and typically moves a centre by 0.1 eV, or by 0.3 for an early metal's d and 0.7 for a metal's p."}, "notes": ["Our DFT code projects the states on free atoms' orbitals, made orthogonal by Löwdin's method, and our own script averages over energy, so counts and shares are approximate.", "A shell's centre is the mean energy of the middle 80% of its filled states, over all its element's atoms, and its marks are the means around their 10% and 90% points. Its count includes its share of the bonds, so a formally empty shell has one too.", "Energies are from the Fermi level, and states are counted down to −12 eV, or −17 for Ce 5d, Cr 3d and Se 4p. A shell may have gaps between its marks, so its centre is a mean and needn't be a level. Weight in a distant band can pull a mark far out, and the centre too.", "Densities of states are of both spins, and are converged to about 5%, except beside narrow peaks and in dips. Those at the Fermi level are averaged over about 0.1 eV, so beside a steep edge they take in its tail.", "The rest of the states lies in shells that aren't named, such as most elements' outer s, or in no orbital, as between the atoms. Most metals' empty p shells aren't projected on, so their neighbours' counts and shares take in part of that weight.", "The d shell of Ce is wide enough to take in part of the neighbours' states, so its weight in the filled states and at the Fermi level can be too high.", "These states are calculated without spin–orbit coupling, which would split Ce 4f and Se 4p.", "The remaining notes are on the crystal's structure and ground state.", "r²SCAN leaves the 4f electron of trivalent Ce at the Fermi level, which can make an insulator a metal. A partly filled 4f shell has several states in r²SCAN, and a calculation can end in one that is up to 0.1 eV per atom above the lowest.", "Without a U, r²SCAN can turn an insulating sulfide or selenide with moments into a metal, as r²SCAN did GaV₄S₈ in our tests, though most such metals had no gap in HSE06 either.", "r²SCAN can give a metal moments that are too large, or that the real one lacks, and can choose the wrong order."], "caution": "The crystal's structure or ground state is in some doubt; see the notes after the results.", "values": {"filled_shells": {"Ce 5d": {"electrons_per_atom": 1.8, "centre_eV": null, "lower_mark_eV": null, "upper_mark_eV": -2.2}, "Ce 4f": {"electrons_per_atom": 1.3, "centre_eV": -0.32, "lower_mark_eV": -2.3, "upper_mark_eV": 0.0}, "Cr 3d": {"electrons_per_atom": 4.6, "centre_eV": -2.97, "lower_mark_eV": -4.8, "upper_mark_eV": -1.9}, "Se 4p": {"electrons_per_atom": 4.8, "centre_eV": -3.22, "lower_mark_eV": -4.8, "upper_mark_eV": -1.8}}, "states_at_the_fermi_level_per_eV_per_atom": null, "mean_states_per_eV_per_atom_in_ranges_from_the_fermi_level": {"−1.5 to 0 eV": 0.14, "−0.3 to 0 eV": 0.28, "0 to 0.3 eV": null, "0 to 1.5 eV": 0.49}, "shares_at_the_fermi_level_percent": {"Ce 4f": 89, "Cr 3d": 6, "Se 4p": 3, "the rest": 2}, "states_at_the_fermi_level_per_eV_per_atom_of_its_element": null}, "structure": {"cell": {"a": 6.786, "b": 11.791, "c": 7.298, "beta": 108.51}, "sites": [["Na", "2a", 0, 0, 0], ["Na", "4g", 0, 0.3409, 0], ["Ce", "2d", 0, 0.5, 0.5], ["Cr", "4h", 0, 0.1678, 0.5], ["Se", "4i", 0.2037, 0, 0.7152], ["Se", "8j", 0.2423, 0.1848, 0.2856]], "relaxed_in": "r²SCAN", "starting_structure": "a calculated one from the Alexandria database"}, "ground_state": {"method": "r²SCAN", "program": "our DFT code", "energy_above_hull_meV_per_atom": 54, "magnetic_order": "ferromagnetic", "kind_of_order_is_decided_in_this_method": false}, "notes_on_the_results": {"notes": ["Part of Ce 5d lies far down, among the s bands, which pull its lower mark down to −13.2 eV, and can pull its centre too, which comes out at −4.50 eV, so neither is given as a value.", "No value is given for the states at the Fermi level, since the states vary too steeply with energy there for an average to describe them.", "No mean is given from 0 to 0.3 eV, since so many states lie near the range's far end that the table's steps of 0.05 eV, with a slight error in the Fermi level, could change it by over a tenth.", "Within 1.5 eV of the Fermi level the density of states, per eV and atom and averaged over about 0.1 eV, is highest (1.30) at +1.20 eV. It stays above half of that from +1.07 to +1.33 eV. Unaveraged, it is under 0.002, as in a gap or a very light band, from about −1.13 to −0.08 eV.", "The remaining notes are on the crystal's structure and ground state.", "The magnetic order is undecided, since the lowest states are too close to rank with confidence.", "The ground state's Fermi level lies above a gap of about 1.1 eV, with 1 electron between them for every 12 atoms."]}, "run_times": {"this_property": ["Our DFT code, r²SCAN single point with density of states (12 atoms, 245 k-points, 1,440-point k-mesh for the density of states, spin-polarised): 5.1 min on 16 vCPUs (Intel Xeon)."]}}